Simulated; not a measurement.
{"formula": "FrSnSe3", "space_group": "P-1", "property": "Mössbauer parameters", "of": {"nucleus": "119Sn"}, "method": {"name": "r²SCAN+rVV10", "program": "dft", "known_error": "In our tests its isomer shifts missed 27 measured ones by 0.12 mm/s on average, and its splittings were typically a quarter off, and too large for tin(II)."}, "notes": ["The parameters are for atoms at rest. Velocities are for the γ ray of 23.87 keV. The splitting has the sign of eQVzz, for the excited level's tabulated quadrupole moment Q of −132 mb (Stone, IAEA, INDC(NDS)-0833, 2021).", "The isomer shift is against CaSnO₃ or SnO₂, from the density at the nucleus by a straight line that is fitted to the measured shifts of 27 sites. How well it ranks similar crystals hasn't been tested.", "Spin–orbit coupling is left out, which can move the gradients at and beside Sn. In our tests it moved some heavy elements' by next to nothing, and Bi's in Bi₂Se₃ by over half.", "The remaining notes are on the crystal's structure and ground state.", "Nearly all the compounds of Fr from which the hull is built are copies of like elements' compounds, so a missing competing phase is likelier than usual.", "The gap in r²SCAN+rVV10 is typically 20 to 30% too narrow, by our tests."], "structure": {"cell": {"a": 7.167, "b": 8.089, "c": 7.2, "alpha": 92.15, "beta": 109.47, "gamma": 115.9}, "sites": [["Fr", "2i", 0.229, 0.3745, 0.1818], ["Sn", "2i", 0.2235, 0.9274, 0.513], ["Se", "2i", 0.184, 0.6122, 0.619], ["Se", "2i", 0.2229, 0.2038, 0.697], ["Se", "2i", 0.3413, 0.9543, 0.2143]], "relaxed_in": "r²SCAN+rVV10", "starting_structure": "a guess, made by putting other elements into another crystal's structure, with its cell estimated from like compounds, by learned potentials and a fit to DFT's volumes"}, "values": {"sites": {"Sn": {"isomer_shift_mm_per_s": 1.47, "quadrupole_splitting_mm_per_s": 0.53, "Vzz_1e21_V_per_m2": -6.14, "asymmetry": 0.48, "Vzz_axis": "at 33° to its shortest bond (to Se)"}}}, "ground_state": {"method": "r²SCAN+rVV10", "program": "dft", "energy_above_hull_meV_per_atom": 0, "magnetic_order": "none"}, "notes_on_the_results": {"notes": ["By Löwdin's projections, Sn's valence shell holds 1.25 s and 2.08 p electrons, of which the p orbital along the axis of Vzz holds 0.70 electrons, and the two across it 0.69 each on average. These counts move charge from anions to cations, so they compare only between sites with like neighbours, and to about 0.03 electron. In our tests an imbalance of under 0.2 electron followed the gradient poorly. In a few test crystals an s electron was worth about +3.6 mm/s of shift, and a p electron −0.4."]}, "run_times": {"this_property": ["r²SCAN+rVV10 single point with electric field gradients (10 atoms, 144 k-points): 38 s on 16 vCPUs (Intel Xeon).", "r²SCAN+rVV10 single point (10 atoms, 144 k-points): 44 s on 16 vCPUs (Intel Xeon).", "Together these used 22 vCPU-minutes."]}}